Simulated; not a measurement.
{"formula": "CuMn2GeS4", "space_group": "I-42m", "property": "lattice thermal conductivity", "of": {"temperature_K": 300}, "method": {"name": "the phonons' Boltzmann equation with three-phonon, four-phonon and isotope scattering but none by electrons or spins, and wave-like tunnelling between branches, on forces from r²SCAN", "program": "The DFT code, phono3py 4.13 and FourPhonon 1.3, with our own scripts for the force constants", "known_error": "In our test of r²SCAN near 300 K on 44 crystals that are bonded in three dimensions, it lay typically 13% above single crystals' measured values and 50% above polycrystals', and one in ten was off by a factor of 2. None of those was a metal or a magnet, or held hydrogen."}, "notes": ["The crystal is taken as perfectly ordered, and any mixing of its elements on one kind of site, as in a solid solution, would usually lower the conductivity, and greatly if their masses differ widely.", "The conductivity is a mean over directions, for the perfect lattice as it is at 0 K, whether or not that survives to this temperature.", "The force constants were fitted to the forces in 140 randomly displaced supercells, without the long-range forces of Born charges, which need a gap.", "The forces are those of the ferromagnetic state that was calculated, at 0 K. Heat that the spins carry is left out, and so is their scattering of phonons. That scattering would lower the lattice's part, above all where the spins are disordered.", "In r²SCAN the crystal has no gap, or one of under 0.1 eV. Heat that electrons carry, which is most of a good metal's, is left out, and so is their scattering of phonons. In our test, InAs, InSb and black phosphorus, whose calculated gaps are under 0.1 eV, came within 13% of their measured conductivities. Cu, TiC and θ-TaN came within 15% of the lattice's part in published calculations that have that scattering, but W was 4 times as high. Al was about 2 to 3.5 times as high as published even without it. TiN, HfN, TaC and NbC, which were checked for their high values, were 4 to 9 times as high as published lattice parts.", "The strongest bonds set the cubic forces' share, which says little of a loosely held atom.", "The carriers' medians are weighted by the heat that each mode carries, and that of the free path needn't be the product of the other two. These medians follow whichever modes still carry the heat, so more scattering can raise them.", "Branches are counted from the lowest at each wavevector.", "The phonons' mesh has 1,210 wavevectors, and a listed mode's share of the heat is that of all its equivalent wavevectors together. The modes nearest Γ also stand for the longer waves that the mesh misses, so their shares, and those of the lowest frequencies, depend on the mesh.", "Tunnelling between branches is in the conductivity, and is left out of the shares of the heat and of the medians.", "The heat capacity and the diffusivity too are the vibrations' alone.", "The supercells' electrons are smeared by 0.2 eV, which weakens any anomaly that comes from the Fermi surface.", "Wavevectors q are in the reciprocal axes of the conventional cell.", "The remaining notes are on the crystal's structure and ground state.", "r²SCAN can give a metal moments that are too large, or that the real one lacks, and can choose the wrong order."], "caution": "The crystal's structure or ground state is in some doubt; see the notes after the results.", "structure": {"cell": {"a": 5.459, "c": 11.101}, "sites": [["Cu", "2a", 0, 0, 0], ["Mn", "4d", 0, 0.5, 0.25], ["Ge", "2b", 0, 0, 0.5], ["S", "8i", 0.2435, 0.2435, 0.1219]], "relaxed_in": "r²SCAN", "starting_structure": "a calculated one from the Open Quantum Materials Database"}, "values": {"conductivity_W_per_m_K": 2.5, "conductivity_by_axis_W_per_m_K": {"a": 2.5, "b": 2.5, "c": 2.4}, "isotopically_pure_conductivity_W_per_m_K": 2.5, "conductivity_in_100_nm_grains_W_per_m_K": 1.8, "conductivity_by_axis_within_one_100_nm_grain_W_per_m_K": {"a": 1.9, "b": 1.9, "c": 1.7}, "frequency_below_which_heat_is_carried_in_100_nm_grains_cm-1": {"50%": 54, "90%": 122}, "percent_of_heat_by_the_lowest_three_branches_in_100_nm_grains": 67, "lattice_thermal_diffusivity_mm2_per_s": 1.3, "isochoric_heat_capacity_MJ_per_m3_K": 1.85, "heat_carriers": {"median_free_path_nm": 21, "median_speed_km_per_s": 2.0, "median_lifetime_ps": 9.3, "percent_of_heat_capacity_that_carries_half_the_heat": 1.0}, "frequency_below_which_heat_is_carried_cm-1": {"50%": 46, "90%": 111}, "percent_of_heat_by_frequency_cm-1": {"0 to 20": 11, "20 to 40": 34, "40 to 60": 23, "60 to 80": 12, "80 to 100": 7, "100 to 120": 5, "120 to 140": 3, "over 140": 5}, "percent_of_heat_by_branch": {"1": 22, "2": 20, "3": 34, "4": 2, "5": 3, "6": 2, "7 to 24": 18}, "modes_that_carry_the_most_heat": [{"branch": 3, "at": "q = (1/11, 0, 0)", "equivalent_wavevectors": 4, "frequency_cm-1": 24, "speed_km_per_s": 4.3, "lifetime_ps": 63, "percent_of_heat": 7.7}, {"branch": 3, "at": "q = (0, 0, 1/5)", "equivalent_wavevectors": 2, "frequency_cm-1": 29, "speed_km_per_s": 4.7, "lifetime_ps": 69, "percent_of_heat": 5.5}, {"branch": 3, "at": "q = (1/11, 0, 1/5)", "equivalent_wavevectors": 8, "frequency_cm-1": 39, "speed_km_per_s": 4.5, "lifetime_ps": 17, "percent_of_heat": 4.2}, {"branch": 1, "at": "q = (1/11, 0, 1/5)", "equivalent_wavevectors": 8, "frequency_cm-1": 16, "speed_km_per_s": 1.9, "lifetime_ps": 69, "percent_of_heat": 2.8}, {"branch": 3, "at": "q = (1/11, 1/11, 0)", "equivalent_wavevectors": 4, "frequency_cm-1": 36, "speed_km_per_s": 4.4, "lifetime_ps": 23, "percent_of_heat": 2.5}, {"branch": 3, "at": "q = (1/11, 1/11, 1/5)", "equivalent_wavevectors": 8, "frequency_cm-1": 46, "speed_km_per_s": 4.5, "lifetime_ps": 11, "percent_of_heat": 2.4}, {"branch": 3, "at": "q = (2/11, 0, 0)", "equivalent_wavevectors": 4, "frequency_cm-1": 48, "speed_km_per_s": 4.1, "lifetime_ps": 22, "percent_of_heat": 1.8}, {"branch": 3, "at": "q = (2/11, 1/11, 0)", "equivalent_wavevectors": 8, "frequency_cm-1": 54, "speed_km_per_s": 4.0, "lifetime_ps": 10, "percent_of_heat": 1.6}], "heat_capacity_weighted_anharmonic_linewidth_percent_of_frequency": 3.7, "cubic_forces_at_classical_thermal_displacements_percent_of_harmonic": 25, "four_phonon_percent_of_heat_carrying_phonons_scattering": 12, "tunnelling_percent_of_conductivity": 9}, "ground_state": {"method": "r²SCAN", "program": "dft", "energy_above_hull_meV_per_atom": 105, "magnetic_order": "ferromagnetic", "kind_of_order_is_decided_in_this_method": false}, "notes_on_the_results": {"notes": ["The conductivity would be 13% higher without four-phonon scattering, and unchanged in the relaxation-time approximation.", "Our own correction for the longest sound waves, which phono3py's mesh samples poorly, gives 12% of the conductivity.", "The grains' walls are taken to scatter every phonon. The conductivity in grains includes 0.22 W/(m K) of tunnelling, which was calculated again with the walls' scattering added to the modes' widths. The values by axis within one grain include tunnelling.", "Tunnelling isn't calculated again for the mean values without four-phonon scattering and with one isotope of each element, but is held at 0.22 W/(m K).", "By the fitted force constants, the lowest optical mode at Γ is 79 cm⁻¹, moving the atoms mostly perpendicular to c, with 43% of its kinetic energy on Cu, 35% on Mn and 20% on S; and the lowest mode of the waves that double the cell, at the zone-boundary point q = (0, 0, 1), is 46 cm⁻¹, moving the atoms mostly perpendicular to c, with 55% of its kinetic energy on Mn and 40% on S. A mode can be low because its atoms are heavy, so these shares needn't show which atom is held most loosely.", "A separate calculation of its harmonic spectrum, by frozen waves, found no imaginary mode at its own wavevectors.", "The remaining notes are on the crystal's structure and ground state.", "The magnetic order is undecided, since the lowest states are too close to rank with confidence.", "The ground state's bands, in r²SCAN, touch or overlap only slightly, and that functional can close a real gap."]}, "run_times": {"this_property": ["Drawing of randomly displaced supercells: 1 s on 4 vCPUs (AMD EPYC).", "r²SCAN single point, 144 runs (spin-polarised): from 14 s (24 atoms, 32 k-points) to 1.9 min (40 atoms, 20 k-points) on 16 vCPUs, summing to 2.0 h.", "phono3py and FourPhonon, phonon Boltzmann transport with three-phonon scattering and randomly sampled four-phonon processes, after a fit of force constants to given forces (8 atoms, 1,210 three-phonon q-points): 2.9 min on 16 vCPUs (Intel Xeon).", "Together these used 34 vCPU-hours."]}}